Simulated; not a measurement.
{"formula": "HfNiCuAl", "space_group": "P6_3mc", "property": "Bader charges", "method": {"name": "r²SCAN, with Bader's analysis of the density", "program": "our DFT code", "known_error": "In our tests on over 100 crystals, our DFT code's and VASP's mean charges of an element differed by 0.01 e in the median, and by about 0.3 e at most, in perchlorates, where our DFT code's match a calculation with all the electrons."}, "notes": ["A Bader charge is not an oxidation state: in a salt it's usually smaller, and in an alloy it also counts how the atoms share the space.", "Our own script averages the atoms' charges, and gives any maximum of the density on a bond between two like atoms of a non-metal or metalloid to those atoms.", "Electrons between the atoms, as in an electride, count as an atom's unless the density has a maximum there.", "The values leave out spin–orbit coupling."], "values": {"mean_charges_e": {"Hf": 1.63, "Ni": -1.86, "Cu": -1.29, "Al": 1.52}, "mean_basin_volumes_Å3": {"Hf": 13.8, "Ni": 18.9, "Cu": 17.2, "Al": 8.4}}, "structure": {"cell": {"a": 4.124, "c": 7.917}, "sites": [["Hf", "2b", "1/3", "2/3", 0], ["Ni", "2b", "1/3", "2/3", 0.3354], ["Cu", "2b", "1/3", "2/3", 0.6656], ["Al", "2a", 0, 0, 0.2645]], "relaxed_in": "r²SCAN", "starting_structure": "a calculated one from the Open Quantum Materials Database"}, "ground_state": {"method": "r²SCAN", "program": "our DFT code", "energy_above_hull_meV_per_atom": 10, "magnetic_order": "none"}, "run_times": {"this_property": ["Our DFT code, r²SCAN single point with Bader charges (8 atoms, 1,008 k-points): 1.9 min on 4 vCPUs (Intel Xeon)."]}}